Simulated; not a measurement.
{"material": "amorphous Si₆₅N₃₅ at 2.403 g/cm³", "nominal_atomic_percent": {"N": 35.0, "Si": 65.0}, "how_its_cells_were_made": "Learned potentials (NEPs) cooled 6 melts of about 99 atoms (starting temperature 3200 to 3600 K) at 5.6 to 24 K/ps, at the stated density. Of several coolings of each, the amorphous one of lowest energy was annealed by the learned potential PET-MAD. The amorphous ones were 6 from NEP89. VASP, in r²SCAN+rVV10 without spin, then relaxed each glass's atoms at 0 K. Springs hindered gas molecules from forming while it was hot. The density is an input. So fast a quench leaves far more dangling bonds than a real film has, and the composition may really crystallise or unmix.", "cell": "Number 2 of 6. One cell's values scatter about the glass's.", "atoms_in_the_cell": {"N": 34, "Si": 64}, "structure": {"method": "A learned potential's quench, last relaxed in r²SCAN+rVV10 by our DFT code.", "cubic_cell_side_angstrom": 11.625, "positions_angstrom": {"N": [[1.8, 3.23, 3.99], [2.51, 5.17, 8.59], [0.01, 6.6, 8.64], [8.24, 10.46, 2.64], [2.31, 1.59, 5.91], [3.83, 0.39, 3.63], [0.71, 1.33, 10.87], [2.39, 5.86, 3.88], [9.98, 3.98, 7.34], [5.07, 4.08, 8.58], [11.26, 2.28, 5.54], [9.61, 0.72, 3.95], [9.21, 5.01, 4.7], [0.87, 0.55, 3.54], [6.65, 0.91, 7.7], [10.1, 2.39, 9.67], [3.02, 3.0, 10.47], [7.26, 11.56, 5.24], [0.45, 4.24, 10.19], [10.81, 9.82, 3.57], [2.37, 1.79, 1.53], [3.56, 4.15, 6.1], [8.3, 2.43, 5.8], [0.75, 2.41, 8.11], [6.71, 1.21, 2.99], [5.68, 1.81, 10.07], [3.65, 1.93, 7.93], [0.88, 4.81, 6.31], [9.41, 5.15, 9.94], [10.48, 0.02, 1.34], [4.49, 2.96, 2.86], [5.32, 1.93, 5.42], [7.32, 5.08, 6.87], [7.71, 3.27, 8.81]], "Si": [[11.06, 5.7, 10.11], [5.19, 8.22, 9.45], [7.19, 1.67, 9.14], [4.35, 2.67, 9.31], [11.56, 3.41, 6.84], [11.16, 0.02, 11.31], [9.65, 7.1, 2.06], [2.03, 1.32, 7.59], [2.15, 4.57, 5.07], [3.94, 4.99, 7.62], [8.75, 11.24, 1.11], [2.35, 7.6, 4.23], [2.75, 3.15, 2.52], [9.46, 0.76, 9.61], [2.62, 10.23, 6.89], [9.34, 3.72, 8.94], [2.17, 4.59, 10.21], [0.26, 9.83, 6.82], [5.11, 1.59, 3.69], [6.01, 10.91, 7.93], [6.63, 6.5, 5.96], [10.99, 9.25, 10.69], [11.55, 7.23, 0.28], [7.81, 5.53, 10.68], [4.81, 7.12, 7.33], [3.74, 8.94, 2.85], [3.84, 2.42, 6.25], [2.69, 7.8, 6.58], [7.83, 7.54, 0.55], [7.29, 4.04, 1.1], [7.29, 9.38, 9.17], [2.91, 5.4, 2.2], [2.32, 6.4, 0.17], [5.48, 0.86, 11.48], [9.19, 9.16, 3.33], [1.1, 1.83, 4.71], [11.09, 8.3, 8.46], [5.17, 4.49, 2.34], [6.25, 6.08, 3.62], [9.76, 1.39, 5.55], [8.99, 9.08, 7.56], [4.0, 10.54, 4.65], [8.66, 4.13, 6.15], [9.81, 6.7, 4.69], [9.98, 11.3, 7.36], [0.16, 2.57, 9.75], [3.98, 10.26, 8.96], [0.15, 8.77, 4.63], [6.87, 1.42, 6.07], [10.93, 11.53, 3.07], [1.31, 6.0, 7.6], [5.69, 7.68, 1.82], [6.23, 10.18, 5.65], [3.58, 11.18, 11.18], [8.05, 8.38, 5.49], [8.37, 5.23, 3.08], [2.38, 0.32, 2.53], [4.6, 6.96, 11.44], [7.94, 0.19, 3.7], [8.63, 9.49, 11.11], [6.71, 4.65, 8.53], [2.37, 1.62, 11.42], [7.19, 1.56, 1.32], [2.34, 10.0, 1.22]]}}, "density": {"method": "It's an input.", "g_per_cm3": 2.4}, "pressure": {"method": "The static pressure at that density, in r²SCAN+rVV10 by our DFT code.", "known_error": "It was within 1.5 GPa of VASP's in 19 films. It depends on the quench, and isn't a prediction of a deposited film's stress.", "gpa": -6.5}, "thermal_conductivity": {"method": "Calculated by the harmonic theory of Allen and Feldman, in r²SCAN+rVV10 without spin, by our plane-wave PAW DFT code. That relaxed the cell's atoms again at its volume, to 0.003 eV/Å, and found its force constants by perturbation theory, at 500 eV and the k-point (¼, ¼, ¼). They were interpolated to 4×4×4 wavevectors. The long-ranged forces of the Born charges are left out in this cell, where the filled and empty levels at that k-point, which may be a defect's, lie within 0.5 eV, and the levels there are smeared by 0.05 eV. A mode's diffusivity sums its couplings to the others by the heat flux, and we gave that sum's delta function a Gaussian's standard deviation of 1.3 meV, which is four spacings of the lower half of the modes. The modes have Bose–Einstein statistics, and the structure is frozen at every temperature. Anharmonicity, the long free paths of sound waves, any electrons' heat and a film's interfaces are left out.", "known_error": "It failed its check, and can read far too low. For 17 films of silicon nitride, silicon and carbon at room temperature, it gave a median 0.7 of the measured value, and 0.4 to 1.0 for eight in ten. It told them apart no better than one constant does. Hydrogenated silicon came out at a third of the measured value, and a bulk diamond-like carbon at under a tenth. Three carbon films read 0.8 to 1.5 at room temperature, and 0.4 to 0.9 at 100 K.", "cautions": ["Some of these results are doubtful; see the notes after them."], "at_300_k_w_per_m_k": 0.811, "along_x_y_and_z_at_300_k_w_per_m_k": [0.942, 0.682, 0.81], "by_temperature_w_per_m_k": {"100 K": 0.411, "150 K": 0.586, "200 K": 0.695, "250 K": 0.765, "300 K": 0.811, "400 K": 0.866, "500 K": 0.896, "600 K": 0.913}, "notes_on_the_results": {"cautions": ["In this cell, halving or doubling the Gaussian changes the value at 100 K by 16%."]}}, "run_times": ["r²SCAN+rVV10 relaxation, perturbation theory and Allen–Feldman sums in our DFT code (98 atoms): 569 s on 16 vCPUs (AMD EPYC)."]}